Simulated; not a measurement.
{"formula": "Sr2HfIrO6", "space_group": "Fm-3m", "property": "magnetocrystalline anisotropy and orbital moments", "method": {"name": "r²SCAN with spin–orbit coupling, by second variation with a local stand-in for r²SCAN's exchange–correlation kernel in the spins' response", "program": "dft", "known_error": "On 20 ferromagnetic metals in our tests, given their measured structures and orders, it had the measured easy direction for 15 and the anisotropy constant within a factor of two for 10, but another order can reverse its sign."}, "notes": ["These values belong to the calculated collinear order, which may well not be the real one, and another order would have others.", "The finest k-mesh has 343 points, with 81 empty bands and a smearing of 0.1 eV.", "By its cubic symmetry the crystal has no anisotropy of second order.", "The remaining notes are on the crystal's structure and ground state.", "Without a U, r²SCAN can turn an insulating oxide or halide with moments into a metal.", "The magnetic orders were compared without spin–orbit coupling, which is strong on Ir, and can change which is lowest.", "r²SCAN can give a metal moments that are too large, or that the real one lacks, and can choose the wrong order."], "caution": "The crystal's structure or ground state is in some doubt; see the notes after the results.", "structure": {"cell": {"a": 8.049}, "sites": [["Sr", "8c", 0.25, 0.25, 0.25], ["Hf", "4a", 0, 0, 0], ["Ir", "4b", 0.5, 0.5, 0.5], ["O", "24e", 0.2536, 0, 0]], "relaxed_in": "r²SCAN", "starting_structure": "a calculated one from the Alexandria database"}, "values": {"anisotropy_constant_MJ_per_m3": null}, "ground_state": {"method": "r²SCAN", "program": "dft", "energy_above_hull_meV_per_atom": 14, "magnetic_order": "ferromagnetic"}, "notes_on_the_results": {"notes": ["None of the figures below is given as a value, since it is an oxide or a halide that comes out as a metal, which is often false and then spoils the anisotropy.", "Spin–orbit coupling is added to the collinear state by second variation. In r²SCAN the spin moments within atomic spheres are Ir 0.45, O 0.06 μB. The net spin moment gives μ₀M = 0.09 T.", "Orbital moments within atomic spheres, in second variation, with the spins along a, and positive where parallel to the atom's spin: Ir 0.216; O 0.011 μB.", "The remaining notes are on the crystal's structure and ground state.", "The Ir ions lie on a symmetry axis and, by a rough count from the net moment, may have their d level partly filled. Uniform strains that split it led to no clearly lower state, but no run started from a Jahn–Teller distortion that alternates from ion to ion. So r²SCAN could have missed a gap that needs such a distortion, or an order of the orbitals or charges.", "Spin–orbit coupling takes the ground state's largest spin moment from 0.45 to 0.14 μB."]}, "run_times": {"this_property": ["r²SCAN single point with force-theorem magnetic anisotropy (10 atoms, 7×7×7 k-mesh, spin-polarised): 43 s on 4 vCPUs (Intel Xeon)."]}}